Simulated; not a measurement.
{"what": "One He atom of 15 eV hits bare W(100), along the normal, as an ion from a plasma would", "aimed_at": "point 9 of an evenly scattered sequence", "series": "Other records change one of the energy, the projectile, the angle, the aim and the surface.", "method": "Born–Oppenheimer dynamics on r²SCAN forces from plane-wave PAW DFT in VASP, at a cutoff of 400 eV, with the PAW files W_sv_GW and He_GW, one k-point off Γ, Gaussian smearing of 0.2 eV and no dipole correction. Our script moved the atoms by velocity Verlet, with a varying time step. The slab was relaxed in r²SCAN, to forces of 0.04 eV/Å, and starts at rest, with no thermal or zero-point motion. The He arrives as a neutral atom with 15 eV far from the surface, and stands for an ion that has been neutralised on its way in. The atoms at the slab's back are on weak springs, with friction and a mass of at least 16 daltons, so that they take up the shock as a deep solid would. Atoms over 3.6 Å to the side of the first contact have a weaker friction, which takes up what would have spread sideways, unless the projectile has touched them or they're off their sites. Spin-polarised states are tried as atoms come loose, but only for H and for those with two or more unpaired electrons when free, and not always for fast ones, which can be taken out from 1 Å beyond a bond's length. If a trial's state is lower, and the atom or group that gains the moment is loose, that gets the difference back as motion, having been pulled back by too high a state. Otherwise the difference is lost. Whatever comes clear of the slab is taken out of the cell, and its energy is corrected for the rest of its way by calculating it and the slab apart. The run ends 60 fs after the last atom had 1 eV or was on its way out, or at a limit of time or steps. It goes on for up to 510 fs after the hardest collision while a halogen, or a projectile heavier than He, is driven in and most of the energy is potential, since it may then rebound. This one first stopped at 272 fs, and was continued in case a displaced atom had been slow only at its turning point. If a bond has changed, an atom other than H is over 2 Å from its place, or the slab has gained or lost an atom, it's then relaxed with its back held, which is a sudden quench.", "surface": "The slab was cut from the bulk crystal, with 7 atomic layers. The lowest 2 are held at the bulk's places. The cell is narrower than the usual one, in which the electrons converged too slowly. That should matter little, since He of this energy hardly moves W. For this impact it was thickened by 1.6 Å of its crystal. The cell is W₆₄, over 80 Å², and 11.1 Å thick. Here only 8 atoms count as its back, and the rest are free. In r²SCAN its top layer relaxed into the c(2×2) zigzag, with its atoms 0.28 Å to either side of their ideal places.", "known_errors": "This is one trajectory, and no yield or mean. The first collision changes smoothly with the aim and the energy, but what leaves and what damage stays can change wholly with a shift of a few tenths of an Å, as a real surface's vibrations would bring. The surface is undamaged, where one under a plasma is soon disordered. The electrons stay in their ground state, so an ion's neutralisation energy and any heating of the electrons are left out. Along the part of its path that lies no more than 1 Å outside the slab, Lindhard and Scharff's formula puts the projectile's loss to them at 3.9 eV (26% of its energy), which is only a rough guide for so slow an atom. The usual cells' sizes and frictions were tested with the learned potential NEP89 and a ZBL repulsion, on 780 impacts of Ar at 25 to 75 eV on 13 surfaces, against cells of about 800 to 1,500 atoms, which for the amorphous ones were wider but no deeper. The projectile's fate was the same in 97%, and the energy that it kept differed by a mean 0.4% of the impact's. Where either cell lost an atom off its top, both lost as many in about 70%. The counts of broken bonds differed by 28% of their mean. In r²SCAN this method passed our check against measured scattering and trapping of noble gases on Pt and W, which doesn't test damage or sputtering. For Xe of 4 to 14 eV on Pt(111), the 89 of 96 trajectories that left at the measured angles lost a mean 47% of their energy, against 53% measured at 800 K (Rettner, Barker and Bethune, Phys. Rev. Lett. 67, 2183 (1991), read off a later replot). Their mean error was 11% of the loss, and 34% of its larger changes, of which 94% had the right sign. That met the mark that we had set beforehand. Of He atoms of 8, 15 and 25 eV on W(100), in a narrower cell of 64 atoms with the c(2×2) reconstruction, 0 of 32, 4 of 32, 9 of 32 weren't reflected, which a thin slab and a short run overstate, against 1%, 6%, 20% measured (van Gorkum and Kornelsen, Radiat. Eff. 52, 25 (1980)). That met the mark that we had set beforehand.", "doubts": ["Some of these results are doubtful; see the notes after them."], "depths": "Depths count down from the host's top, which is the highest atom of its own elements in the slab at rest, outside any loose molecule, and are negative above that. Bonds are judged by distance.", "first_atoms_near_the_line_of_flight_in_r²SCAN": [{"atom": "W", "depth_Å": 0.0, "off_the_line_by_Å": 1.18, "bonded_to": "9 W", "its_shortest_bond_Å": 2.49, "Bader_charge_e": -0.11}, {"atom": "W", "depth_Å": 1.5, "off_the_line_by_Å": 1.37, "bonded_to": "13 W", "its_shortest_bond_Å": 2.49, "Bader_charge_e": 0.07}, {"atom": "W", "depth_Å": 1.5, "off_the_line_by_Å": 1.96, "bonded_to": "13 W", "its_shortest_bond_Å": 2.49, "Bader_charge_e": 0.07}, {"atom": "W", "depth_Å": 3.1, "off_the_line_by_Å": 1.04, "bonded_to": "14 W", "its_shortest_bond_Å": 2.71, "Bader_charge_e": 0.02}], "outcome_in_r²SCAN": "The He hasn't left by the end, when it's 1.1 Å beneath the host's top, with 0.4 eV of kinetic energy. Once relaxed it lies 4.6 Å above the host's top, 4.86 Å from the nearest W. Nothing leaves within 621 fs. Once relaxed, atoms of the slab that have moved by over 1 Å: 3 W (the deepest began 1.5 Å beneath the host's top), of which 2 took a like atom's place. The furthest move is 2.93 Å. Bonds between its remaining atoms that are broken: 14 W–W. New ones: 10 W–W (2.54 to 3.19 Å).", "the_trajectory_in_r²SCAN": {"fs": 621, "steps": 400, "the_projectile's_greatest_depth_Å": 3.18, "its_closest_approaches_Å": {"W": 1.24}, "greatest_kinetic_energy_of_one_of_the_slab's_atoms_eV": {"W": {"in_the_trajectory": 2.03, "from_a_head-on_collision_of_two_free_atoms": 1.25}}, "where_the_energy_is_at_the_end_eV": {"the_motion_of_all_that_left": 0.0, "the_motion_of_all_that_stayed": 2.59, "potential_energy": 9.09, "taken_up_by_friction": 3.44, "lost_by_the_total's_error": -0.12}, "some_steps": {"columns": ["fs", "the projectile's depth, Å", "its kinetic energy, eV", "its nearest atom, Å", "the slab's kinetic energy, eV", "the potential energy, eV"], "rows": [[0.5, -3.27, 14.95, "W 3.48", 0.0, 0.03], [2.9, -2.62, 14.87, "W 2.88", 0.0, 0.12], [5.3, -1.97, 14.65, "W 2.30", 0.0, 0.33], [7.8, -1.32, 13.98, "W 1.78", 0.0, 1.01], [10.4, -0.68, 10.76, "W 1.40", 0.01, 4.24], [13.4, -0.1, 10.15, "W 1.50", 0.12, 4.72], [16.3, 0.38, 9.4, "W 1.62", 0.18, 5.42], [19.5, 0.8, 7.23, "W 1.49", 0.27, 7.52], [29.0, 1.9, 3.36, "W 1.26", 0.73, 10.98], [118.7, 1.88, 1.04, "W 1.71", 2.31, 11.62], [264.1, 2.33, 0.92, "W 1.91", 2.98, 9.68], [436.4, 1.99, 0.08, "W 1.69", 2.27, 10.23], [614.8, 1.24, 0.63, "W 1.92", 2.37, 8.72]]}}, "the_hardest_collision": {"about": "The step with the greatest force on the projectile, before anything had left. Its potential energy counts from the slab at rest and the projectile far away, and is a single point in each method on r²SCAN's structures. ", "fs": 29.0, "depth_Å": 1.9, "nearest_atom": "W", "distance_Å": 1.26, "r²SCAN_force_eV_per_Å": 23.2, "the_projectile's_kinetic_energy_eV": 3.36, "potential_energy_eV": {"r²SCAN": 11.16, "r²SCAN+rVV10": 10.93, "PBEsol": 10.41, "RPBE": 11.39}, "the_methods'_spread": "0.98 eV, which is 7% of the impact's energy"}, "afterwards": {"about": "The slab was relaxed in r²SCAN to forces of 0.06 eV/Å, which can leave a few tenths of an eV of strain. The lasting energy is that of this slab over the untouched slab's and the free projectile's. The other methods' are single points on r²SCAN's structures. One k-point couples the damage to its periodic images, so each method's value includes +0.00 eV, by which a shifted 2×2 mesh changes r²SCAN's on the same structures.", "lasting_energy_eV (negative is downhill)": {"r²SCAN": 0.28, "r²SCAN+rVV10": 0.37, "PBEsol": 0.26, "RPBE": 0.1}, "methods_on_its_sign": "too near zero to tell", "starting_places_with_no_like_atom_within_1_Å": "1 W", "the_projectile's_place": "-0.01 -2.85 4.58", "the_furthest_moves_of_over_1_Å": ["W from 3.55 -0.74 0.00 to 3.55 1.79 -1.47", "W from 3.54 1.73 -1.50 to 3.72 4.04 0.02", "W from 3.55 3.73 0.00 to 5.85 4.03 1.43"]}, "starting_structure": {"about": "36 atoms at and beneath the first contact, relaxed in r²SCAN. All places are in Cartesian Å, with x and y from the aim, and z from the host's top. The line of flight crosses x = y = 0 at z = 2.00.", "cell": [[0.0, 8.942, 0.0], [-8.942, -4.471, 0.0], [0.0, 0.0, 25.1]], "atoms": ["W -0.92 -0.75 0.00", "W 1.29 2.05 0.00", "W 1.29 -2.42 0.00", "W 3.55 -0.74 0.00", "W -3.18 2.05 0.00", "W -0.92 3.72 0.00", "W -3.18 -2.42 0.00", "W 3.55 3.73 0.00", "W 1.30 -0.43 -1.50", "W -0.93 1.73 -1.50", "W -0.93 -2.74 -1.50", "W -3.17 -0.43 -1.50", "W 3.54 1.73 -1.50", "W 1.30 4.04 -1.50", "W 3.54 -2.74 -1.50", "W -3.17 4.05 -1.50", "W -0.93 -0.48 -3.10", "W 1.30 1.79 -3.10", "W 1.30 -2.68 -3.10", "W 3.54 -0.48 -3.10", "W -3.17 1.79 -3.10", "W -0.93 3.99 -3.10", "W -3.17 -2.68 -3.10", "W 3.54 3.99 -3.10", "W 1.31 -0.46 -4.66", "W -0.92 1.77 -4.66", "W -0.92 -2.70 -4.66", "W -3.16 -0.46 -4.66", "W 3.55 1.77 -4.66", "W 1.31 4.01 -4.66", "W 3.55 -2.70 -4.66", "W -3.16 4.01 -4.66", "W -0.92 -0.46 -6.27", "W 1.31 1.78 -6.27", "W 1.31 -2.69 -6.27", "W 3.55 -0.46 -6.27"]}, "notes_on_the_results": {"doubts": ["The run reached its limit of steps at 621 fs, so more might yet have happened."]}, "run_times": ["r²SCAN relaxation in VASP, 3 runs (64 atoms): 2,251 to 3,655 s each on 32 vCPUs (AMD EPYC).", "single points of a free atom or molecule in VASP, in several spin states (r²SCAN) (1 atoms): 33 s on 16 vCPUs (AMD EPYC).", "a leg of a r²SCAN trajectory in VASP, 2 runs (65 atoms): 11,072 to 11,379 s each on 32 vCPUs (AMD EPYC, Intel Xeon).", "r²SCAN relaxation in VASP, after an impact, 3 runs (65 atoms): 1,655 to 8,247 s each on 32 vCPUs (AMD EPYC, Intel Xeon).", "single points in VASP (r²SCAN, r²SCAN+rVV10, PBEsol, RPBE), 3 runs (64 to 65 atoms): 807 to 1,292 s each on 32 vCPUs (AMD EPYC, Intel Xeon).", "single points of a free atom or molecule in VASP, in several spin states (r²SCAN, r²SCAN+rVV10, PBEsol, RPBE) (1 atoms): 79 s on 16 vCPUs (AMD EPYC).", "single point in VASP (r²SCAN), 2 runs (64 to 65 atoms): 817 to 1,323 s each on 32 vCPUs (Intel Xeon).", "r²SCAN single point in VASP, with Bader's charges by critic2 (64 atoms): 726 s on 32 vCPUs (Intel Xeon)."]}